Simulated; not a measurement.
{"formula": "NaTiF5", "space_group": "C2/c", "property": "spin–orbit splittings at the band edges", "method": {"name": "r²SCAN with spin–orbit coupling", "program": "dft", "known_error": "In our tests on 11 semiconductors with no atom heavier than tellurium, r²SCAN's split-off energies were typically 5% under the measured ones (in Carrier and Wei, arXiv:cond-mat/0403409), while its gaps are usually too narrow, and its spin splittings have had only one test against measurement (Sakano et al., arXiv:1205.3005)."}, "notes": ["The bands, and so the gap, were made self-consistent with spin–orbit coupling, with no atom moved.", "The crystal has an inversion, which with time reversal keeps every level twofold, so no band's spins are split.", "Coordinates of k are in the reciprocal axes of the conventional cell.", "The remaining notes are on the crystal's structure and ground state.", "The gap of a halide in r²SCAN is typically 25 to 35% too narrow, by our tests."], "values": {"r²SCAN_gap_without_the_coupling_eV": 4.66, "r²SCAN_gap_with_the_coupling_eV": 4.66, "valence_top_at": "Γ", "conduction_bottom_at": "zone-boundary point k = (0.5, 0.5, 0)", "valence_spin_splitting_meV": 0, "valence_spin_splitting_coefficient_α_eV_Å": 0, "conduction_spin_splitting_meV": 0, "conduction_spin_splitting_coefficient_α_eV_Å": 0}, "structure": {"cell": {"a": 8.972, "b": 6.505, "c": 7.695, "beta": 115.57}, "sites": [["Na", "4e", 0, 0.4772, 0.25], ["Ti", "4a", 0, 0, 0], ["F", "4e", 0, 0.0465, 0.25], ["F", "8f", 0.013, 0.2815, 0.9784], ["F", "8f", 0.2252, 0.0183, 0.6154]], "relaxed_in": "r²SCAN", "starting_structure": "a calculated one from the Alexandria database"}, "ground_state": {"method": "r²SCAN", "program": "dft", "energy_above_hull_meV_per_atom": 1, "magnetic_order": "none"}, "notes_on_the_results": {"notes": ["Without the coupling, neither edge is a threefold level that lies clear of the other bands, so no split-off energy is given."]}, "run_times": {"this_property": ["r²SCAN+SOC single point with band energies (14 atoms, 48 k-points, with a search for the band edges over many further k-points): 7 s on 16 vCPUs (AMD EPYC)."]}}